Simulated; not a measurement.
{"series": "O in conducting carbides, between the sites", "what_changes": "the host", "about": "These values are gathered from the members' own records, and the series may have further members that aren't given here. A pair of members is compared in the methods that have both. The methods disagree on it if two put it in opposite orders, each by more than any stated margin, and it's otherwise too close to tell if one is within that margin. Signs are counted likewise. A percentage is null where the mean size is within the margin. Agreement between methods doesn't show that they're right.", "quantities": [{"quantity": "the static solution energy from the guest's element, in eV", "methods_and_checks": ["The guest's element is taken as O₂ gas. Calculated in VASP, in an ideal crystal, at r²SCAN's structures, which began from learned potentials' searches. The other methods are single points. We found no sound measurement for this sort of guest and host, so these values are unchecked."], "members": [{"member": "TiC", "note": "In its lowest form the guest has taken a host atom's site, and pushed that atom out.", "r²SCAN": -1.15, "r²SCAN+rVV10": -1.22, "PBEsol": -1.29, "RPBE": -0.76}, {"member": "Ti₂AlC", "r²SCAN": -4.04, "r²SCAN+rVV10": -4.17, "PBEsol": -3.9, "RPBE": -3.29}, {"member": "Ti₃SiC₂", "note": "In its lowest form the guest has taken a host atom's site, and pushed that atom out. In the lowest interstitial at least one of the host's atoms has left its own site, which may take a high barrier. The values assume that such an atom stays near, though it may go off altogether and leave the guest with a vacancy. Its own record lists a doubt.", "r²SCAN": -2.74, "r²SCAN+rVV10": -2.83, "PBEsol": -2.67, "RPBE": -2.11}, {"member": "VC", "note": "In its lowest form the guest has taken a host atom's site, and pushed that atom out. Its own record lists a doubt.", "r²SCAN": 0.23, "r²SCAN+rVV10": 0.18, "PBEsol": 0.22, "RPBE": 0.56}, {"member": "V₂AlC", "r²SCAN": -3.34, "r²SCAN+rVV10": -3.45, "PBEsol": -3.18, "RPBE": -2.62}, {"member": "ZrC", "note": "In its lowest form the guest has taken a host atom's site, and pushed that atom out.", "r²SCAN": -1.34, "r²SCAN+rVV10": -1.37, "PBEsol": -1.05, "RPBE": -0.72}, {"member": "NbC", "note": "In its lowest form the guest has taken a host atom's site, and pushed that atom out. Its own record lists a doubt.", "r²SCAN": 1.33, "r²SCAN+rVV10": 1.28, "PBEsol": 1.43, "RPBE": 1.82}, {"member": "Mo₂C", "note": "This crystal has empty places, and in the lowest interstitial at least one of its atoms has left its own site, which may take a high barrier. The values assume that such an atom stays near, though it may go off altogether and leave the guest with a vacancy. By the quicker settings, the guest in the undisturbed crystal lies about 0.1 eV higher, and would have a higher solution energy, a stronger binding to vacancies and perhaps a lower barrier, by up to that much. Its own record lists a doubt.", "r²SCAN": -0.47, "r²SCAN+rVV10": -0.55, "PBEsol": -0.38, "RPBE": 0.14}, {"member": "HfC", "note": "In its lowest form the guest has taken a host atom's site, and pushed that atom out.", "r²SCAN": -0.33, "r²SCAN+rVV10": -0.37, "PBEsol": -0.34, "RPBE": 0.18}, {"member": "TaC", "r²SCAN": 1.99, "r²SCAN+rVV10": 1.92, "PBEsol": 2.14, "RPBE": 2.5}, {"member": "Ta₂C", "r²SCAN": -2.29, "r²SCAN+rVV10": -2.38, "PBEsol": -2.43, "RPBE": -1.64}, {"member": "WC", "r²SCAN": 2.02, "r²SCAN+rVV10": 1.92, "PBEsol": 2.09, "RPBE": 2.49}, {"member": "W₂C", "r²SCAN": -0.5, "r²SCAN+rVV10": -0.59, "PBEsol": -0.31, "RPBE": 0.18}], "agreement": {"margin": 0.03, "all methods": {"on_each_member's_sign": {"agree": 10, "disagree": 3}, "on_each_pair's_order": {"agree": 74, "disagree": 2, "too_close_to_tell": 2}}, "r²SCAN+rVV10 against r²SCAN": {"on_each_member's_sign": {"agree": 13, "disagree": 0}, "on_each_pair's_order": {"agree": 76, "disagree": 0, "too_close_to_tell": 2}, "mean_difference": -0.0769, "mean_absolute_difference_as_percent_of_the_mean_size": 4.6, "mean_absolute_difference_in_changes_between_members_as_percent_of_their_mean_size": 1.5}, "PBEsol against r²SCAN": {"on_each_member's_sign": {"agree": 13, "disagree": 0}, "on_each_pair's_order": {"agree": 74, "disagree": 1, "too_close_to_tell": 3}, "mean_difference": 0.0738, "mean_absolute_difference_as_percent_of_the_mean_size": 7.2, "mean_absolute_difference_in_changes_between_members_as_percent_of_their_mean_size": 6.2}, "RPBE against r²SCAN": {"on_each_member's_sign": {"agree": 10, "disagree": 3}, "on_each_pair's_order": {"agree": 74, "disagree": 1, "too_close_to_tell": 3}, "mean_difference": 0.566, "mean_absolute_difference_as_percent_of_the_mean_size": 33.8, "mean_absolute_difference_in_changes_between_members_as_percent_of_their_mean_size": 6.5}}}, {"quantity": "the static migration barrier in the easiest direction, in eV", "methods_and_checks": ["Calculated in VASP, in an ideal crystal, at r²SCAN's structures, which began from learned potentials' searches. The other methods are single points. A check against measurements of B, C, N or O in compounds had too few cases for a verdict."], "members": [{"member": "TiC", "note": "In its lowest form the guest has taken a host atom's site, and pushed that atom out. With vacancies in equilibrium, r²SCAN has at most about 10^-24 of the guests as interstitials at 400 °C. Its own record lists a doubt.", "r²SCAN": 4.3, "r²SCAN+rVV10": 4.28, "PBEsol": 4.27, "RPBE": 4.16}, {"member": "Ti₂AlC", "note": "Its own record lists a doubt.", "r²SCAN": 1.43, "r²SCAN+rVV10": 1.45, "PBEsol": 1.27, "RPBE": 1.22}, {"member": "Ti₃SiC₂", "note": "In its lowest form the guest has taken a host atom's site, and pushed that atom out. In the lowest interstitial at least one of the host's atoms has left its own site, which may take a high barrier. The values assume that such an atom stays near, though it may go off altogether and leave the guest with a vacancy. With vacancies in equilibrium, r²SCAN has at most about 10^-5 of the guests as interstitials at 400 °C. Its own record lists a doubt.", "r²SCAN": 1.2, "r²SCAN+rVV10": 1.23, "PBEsol": 1.34, "RPBE": 1.08}, {"member": "VC", "note": "In its lowest form the guest has taken a host atom's site, and pushed that atom out. With vacancies in equilibrium, r²SCAN has at most about 10^-26 of the guests as interstitials at 400 °C. Its own record lists a doubt.", "r²SCAN": 3.94, "r²SCAN+rVV10": 3.91, "PBEsol": 3.83, "RPBE": 3.52}, {"member": "V₂AlC", "note": "Its own record lists a doubt.", "r²SCAN": 2.15, "r²SCAN+rVV10": 2.17, "PBEsol": 1.97, "RPBE": 1.84}, {"member": "ZrC", "note": "In its lowest form the guest has taken a host atom's site, and pushed that atom out. With vacancies in equilibrium, r²SCAN has at most about 10^-24 of the guests as interstitials at 400 °C.", "r²SCAN": 2.71, "r²SCAN+rVV10": 2.65, "PBEsol": 2.44, "RPBE": 2.56}, {"member": "NbC", "note": "In its lowest form the guest has taken a host atom's site, and pushed that atom out. With vacancies in equilibrium, r²SCAN has at most about 10^-31 of the guests as interstitials at 400 °C. Its own record lists a doubt.", "r²SCAN": 1.39, "r²SCAN+rVV10": 1.35, "PBEsol": 1.39, "RPBE": 1.39}, {"member": "Mo₂C", "note": "This crystal has empty places, and in the lowest interstitial at least one of its atoms has left its own site, which may take a high barrier. The values assume that such an atom stays near, though it may go off altogether and leave the guest with a vacancy. By the quicker settings, the guest in the undisturbed crystal lies about 0.1 eV higher, and would have a higher solution energy, a stronger binding to vacancies and perhaps a lower barrier, by up to that much. With vacancies in equilibrium, r²SCAN has at most about 10^-3 of the guests as interstitials at 400 °C. Its own record lists a doubt.", "r²SCAN": 0.86, "r²SCAN+rVV10": 0.84, "PBEsol": 0.91, "RPBE": 0.83}, {"member": "HfC", "note": "In its lowest form the guest has taken a host atom's site, and pushed that atom out. With vacancies in equilibrium, r²SCAN has at most about 10^-29 of the guests as interstitials at 400 °C.", "r²SCAN": 2.24, "r²SCAN+rVV10": 2.19, "PBEsol": 2.24, "RPBE": 2.13}, {"member": "TaC", "note": "With vacancies in equilibrium, r²SCAN has at most about 10^-34 of the guests as interstitials at 400 °C.", "r²SCAN": 0.96, "r²SCAN+rVV10": 0.94, "PBEsol": 0.87, "RPBE": 0.88}, {"member": "Ta₂C", "note": "Its own record lists a doubt.", "r²SCAN": 1.83, "r²SCAN+rVV10": 1.84, "PBEsol": 1.74, "RPBE": 1.57}, {"member": "WC", "note": "With vacancies in equilibrium, r²SCAN has at most about 10^-32 of the guests as interstitials at 400 °C. Its own record lists a doubt.", "r²SCAN": 2.89, "r²SCAN+rVV10": 2.9, "PBEsol": 2.8, "RPBE": 2.76}, {"member": "W₂C", "note": "With vacancies in equilibrium, r²SCAN has at most about 10^-4 of the guests as interstitials at 400 °C.", "r²SCAN": 1.06, "r²SCAN+rVV10": 1.04, "PBEsol": 0.81, "RPBE": 0.87}], "agreement": {"margin": 0.03, "all methods": {"on_each_member's_sign": {"agree": 13, "disagree": 0}, "on_each_pair's_order": {"agree": 72, "disagree": 5, "too_close_to_tell": 1}}, "r²SCAN+rVV10 against r²SCAN": {"on_each_member's_sign": {"agree": 13, "disagree": 0}, "on_each_pair's_order": {"agree": 77, "disagree": 0, "too_close_to_tell": 1}, "mean_difference": -0.0131, "mean_absolute_difference_as_percent_of_the_mean_size": 1.3, "mean_absolute_difference_in_changes_between_members_as_percent_of_their_mean_size": 2.6}, "PBEsol against r²SCAN": {"on_each_member's_sign": {"agree": 13, "disagree": 0}, "on_each_pair's_order": {"agree": 73, "disagree": 5}, "mean_difference": -0.0831, "mean_absolute_difference_as_percent_of_the_mean_size": 5.4, "mean_absolute_difference_in_changes_between_members_as_percent_of_their_mean_size": 10.7}, "RPBE against r²SCAN": {"on_each_member's_sign": {"agree": 13, "disagree": 0}, "on_each_pair's_order": {"agree": 76, "disagree": 1, "too_close_to_tell": 1}, "mean_difference": -0.165, "mean_absolute_difference_as_percent_of_the_mean_size": 8.0, "mean_absolute_difference_in_changes_between_members_as_percent_of_their_mean_size": 10.2}}}, {"quantity": "log₁₀ of a lone interstitial's diffusivity in m²/s, in the fastest direction at 400 °C, by transition-state theory with the guest's own vibrations", "methods_and_checks": ["Calculated in VASP, in an ideal crystal, at r²SCAN's structures, which began from learned potentials' searches. The other methods are single points. A check against measurements of B, C, N or O in compounds had too few cases for a verdict."], "members": [{"member": "TiC", "note": "In its lowest form the guest has taken a host atom's site, and pushed that atom out. With vacancies in equilibrium, r²SCAN has at most about 10^-24 of the guests as interstitials at 400 °C. Its own record lists a doubt.", "r²SCAN": -39.9, "r²SCAN+rVV10": -39.8, "PBEsol": -39.7, "RPBE": -38.9}, {"member": "Ti₂AlC", "note": "Its own record lists a doubt.", "r²SCAN": -16.6, "r²SCAN+rVV10": -16.8, "PBEsol": -15.5, "RPBE": -15.1}, {"member": "Ti₃SiC₂", "note": "In its lowest form the guest has taken a host atom's site, and pushed that atom out. In the lowest interstitial at least one of the host's atoms has left its own site, which may take a high barrier. The values assume that such an atom stays near, though it may go off altogether and leave the guest with a vacancy. With vacancies in equilibrium, r²SCAN has at most about 10^-5 of the guests as interstitials at 400 °C. Its own record lists a doubt.", "r²SCAN": -15.5, "r²SCAN+rVV10": -15.8, "PBEsol": -16.4, "RPBE": -14.6}, {"member": "VC", "note": "In its lowest form the guest has taken a host atom's site, and pushed that atom out. With vacancies in equilibrium, r²SCAN has at most about 10^-26 of the guests as interstitials at 400 °C. Its own record lists a doubt.", "r²SCAN": -36.8, "r²SCAN+rVV10": -36.7, "PBEsol": -35.5, "RPBE": -33.3}, {"member": "V₂AlC", "note": "Its own record lists a doubt.", "r²SCAN": -22.0, "r²SCAN+rVV10": -22.2, "PBEsol": -20.6, "RPBE": -19.7}, {"member": "ZrC", "note": "In its lowest form the guest has taken a host atom's site, and pushed that atom out. With vacancies in equilibrium, r²SCAN has at most about 10^-24 of the guests as interstitials at 400 °C.", "r²SCAN": -28.1, "r²SCAN+rVV10": -27.6, "PBEsol": -26.1, "RPBE": -27.0}, {"member": "NbC", "note": "In its lowest form the guest has taken a host atom's site, and pushed that atom out. With vacancies in equilibrium, r²SCAN has at most about 10^-31 of the guests as interstitials at 400 °C. Its own record lists a doubt.", "r²SCAN": -18.5, "r²SCAN+rVV10": -18.1, "PBEsol": -18.4, "RPBE": -18.4}, {"member": "Mo₂C", "note": "This crystal has empty places, and in the lowest interstitial at least one of its atoms has left its own site, which may take a high barrier. The values assume that such an atom stays near, though it may go off altogether and leave the guest with a vacancy. By the quicker settings, the guest in the undisturbed crystal lies about 0.1 eV higher, and would have a higher solution energy, a stronger binding to vacancies and perhaps a lower barrier, by up to that much. With vacancies in equilibrium, r²SCAN has at most about 10^-3 of the guests as interstitials at 400 °C. Its own record lists a doubt.", "r²SCAN": -12.9, "r²SCAN+rVV10": -12.8, "PBEsol": -13.0, "RPBE": -12.6}, {"member": "HfC", "note": "In its lowest form the guest has taken a host atom's site, and pushed that atom out. With vacancies in equilibrium, r²SCAN has at most about 10^-29 of the guests as interstitials at 400 °C.", "r²SCAN": -24.8, "r²SCAN+rVV10": -24.5, "PBEsol": -24.5, "RPBE": -24.0}, {"member": "TaC", "note": "With vacancies in equilibrium, r²SCAN has at most about 10^-34 of the guests as interstitials at 400 °C.", "r²SCAN": -13.8, "r²SCAN+rVV10": -13.6, "PBEsol": -13.1, "RPBE": -13.2}, {"member": "Ta₂C", "note": "Its own record lists a doubt.", "r²SCAN": -19.8, "r²SCAN+rVV10": -20.1, "PBEsol": -19.3, "RPBE": -17.8}, {"member": "WC", "note": "With vacancies in equilibrium, r²SCAN has at most about 10^-32 of the guests as interstitials at 400 °C. Its own record lists a doubt.", "r²SCAN": -26.9, "r²SCAN+rVV10": -27.0, "PBEsol": -26.2, "RPBE": -25.9}, {"member": "W₂C", "note": "With vacancies in equilibrium, r²SCAN has at most about 10^-4 of the guests as interstitials at 400 °C.", "r²SCAN": -14.6, "r²SCAN+rVV10": -14.5, "PBEsol": -12.7, "RPBE": -13.2}], "agreement": {"margin": 0.3, "all methods": {"on_each_member's_sign": {"agree": 13, "disagree": 0}, "on_each_pair's_order": {"agree": 72, "disagree": 3, "too_close_to_tell": 3}}, "r²SCAN+rVV10 against r²SCAN": {"on_each_member's_sign": {"agree": 13, "disagree": 0}, "on_each_pair's_order": {"agree": 78, "disagree": 0}, "mean_difference": 0.0538, "mean_absolute_difference_as_percent_of_the_mean_size": 1.0, "mean_absolute_difference_in_changes_between_members_as_percent_of_their_mean_size": 3.1}, "PBEsol against r²SCAN": {"on_each_member's_sign": {"agree": 13, "disagree": 0}, "on_each_pair's_order": {"agree": 73, "disagree": 2, "too_close_to_tell": 3}, "mean_difference": 0.708, "mean_absolute_difference_as_percent_of_the_mean_size": 3.9, "mean_absolute_difference_in_changes_between_members_as_percent_of_their_mean_size": 9.8}, "RPBE against r²SCAN": {"on_each_member's_sign": {"agree": 13, "disagree": 0}, "on_each_pair's_order": {"agree": 76, "disagree": 1, "too_close_to_tell": 1}, "mean_difference": 1.27, "mean_absolute_difference_as_percent_of_the_mean_size": 5.7, "mean_absolute_difference_in_changes_between_members_as_percent_of_their_mean_size": 10.2}}}]}